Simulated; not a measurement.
{"formula": "Zr4CuAg", "space_group": "P4/mmm", "property": "electron–phonon coupling and superconductivity", "method": {"name": "An attempt at harmonic phonons and their coupling to the electrons by linear response in r²SCAN, without spin–orbit coupling, and then at the isotropic Eliashberg equations, with an assumed μ* of 0.13, the conventional value (arXiv:cond-mat/9604124), which we take at the phonons' root mean square energy", "program": "dft", "known_error": "In our tests, several metals that have been made had an imaginary phonon in PBEsol, and of the 48 that didn't, three had one in r²SCAN."}, "notes": ["The DFT code relaxed the crystal again in r²SCAN, where its volume is the same. Linear response gave its harmonic phonons and their coupling to the electrons, on a mesh that stands for a supercell 13 Å wide. The electrons' smearing of 0.4 eV, with which the phonons were calculated, can hide a weak charge-density wave. For the sums over the Fermi surface, the phonons and their coupling were interpolated onto a much denser mesh."], "caution": "Some of these results are doubtful; see the notes after them.", "structure": {"cell": {"a": 3.241, "c": 11.592}, "sites": [["Zr", "2g", 0, 0, 0.3301], ["Zr", "2h", 0.5, 0.5, 0.1464], ["Cu", "1a", 0, 0, 0], ["Ag", "1d", 0.5, 0.5, 0.5]], "relaxed_in": "r²SCAN", "starting_structure": "a calculated one from the Open Quantum Materials Database"}, "values": {"electron_phonon_coupling_lambda": null, "superconducting_temperature_K": null}, "ground_state": {"method": "r²SCAN", "program": "dft", "energy_above_hull_meV_per_atom": 0, "magnetic_order": "none"}, "notes_on_the_results": {"notes": ["No value is given. In r²SCAN it has an imaginary harmonic phonon, of 1.5i meV at q = (0.5, 0, 0.5) in the reciprocal axes of the cell that is given, which is small enough to be an error of the meshes or the functional. In that phonon, Cu has 73% of the atoms' mean square displacement and Zr 18%. That displacement is 80% in the plane of a and b and 20% along c. Of the mean square motion between Cu and its nearest neighbours (Zr), 15% is along the bonds and the rest across them. There were 4 runs, in which the phonons' mesh, the k-points and the Fermi surface's mesh stood for supercells of the following widths. At 12, 35 and 93 Å, some phonons came out imaginary between the calculated wavevectors, and λ was 0.77. At 13, 39 and 104 Å, some phonons came out imaginary between the calculated wavevectors, and λ was 0.84. At 18, 36 and 108 Å, a calculated phonon was imaginary, at 1.3i meV. At 18, 54 and 108 Å, a calculated phonon was imaginary, at 1.5i meV. The last run that gave numbers is the one at 13, 39 and 104 Å.", "The run's numbers follow all the same. They may be far off.", "Coupling: λ = 0.84, with 0.59 states per eV per atom at r²SCAN's Fermi level. The phonons that couple have a logarithmic mean of 7.1 meV and a root mean square of 11.4 meV, so λ⟨ω²⟩ = 109 meV². That product goes inversely as the mass of the atoms that move, so it weighs light atoms most, and compares the strength of scattering only between crystals of like masses. The highest phonon is 26.1 meV.", "Phonons under 7.0 meV give half of λ. By wavevector, the 13% of the zone that couples most strongly gives half. The three lowest of the 18 branches give 70%. By the atoms that move, Zr gives 0.30, Cu gives 0.44 and Ag gives 0.09.", "Transition: the isotropic Eliashberg equations give 3.1 K with an assumed repulsion of μ* = 0.13 at the phonons' root mean square energy, 3.9 K with 0.10 and 2.4 K with 0.16. McMillan's formula gives 3.5 K, and Allen and Dynes's 3.6 K.", "The anisotropic equations, which let the gap vary over the Fermi surface as it can in a clean crystal, and follow the density of states away from the Fermi level, give 4.4 K. At a quarter of that temperature, the middle 90% of the states at the Fermi level have gaps of 0.16 to 0.93 meV, a spread of 156% of their mean.", "The coupling makes the electrons 1 + λ = 1.84 times as heavy, and with that their heat capacity over the temperature is γ = 15.21 mJ/(mol K²) per formula unit. The bands alone give a plasma energy of E = 3.2 eV and a Fermi speed of v = 0.37 × 10⁶ m/s, in the mean over directions. Without defects, the London penetration depth is then ħc√(1 + λ)/E = 84 nm. Mitrović's fit gives a superconducting gap of Δ = 0.49 meV for the isotropic transition, and so a coherence length of ħv/(πΔ(1 + λ)) = 85.7 nm.", "With an eighth of the points on the mesh for the Fermi surface, λ comes out 4% higher, and the transition 0.2 K higher. The full mesh's density of states is within 3% of the converged one. These numbers are from the run at 13, 39 and 104 Å. At q = (0, 0, 0.5) and q = (0.5, 0.5, 0.5) in the reciprocal axes of the cell that is given, where a distortion would double the primitive cell, the phonons are merely interpolated, so an instability there could be missed. The usual correction of the interpolated phonons, from a finer mesh of k-points, couldn't be had, so they are interpolated plainly, which can put λ a fifth or more off."]}, "run_times": {"this_property": ["r²SCAN single point, 2 runs (6 atoms): 6 s (72 k-points) and 11 s (726 k-points) on 4 vCPUs (Intel Xeon).", "r²SCAN relaxation (6 atoms, 324 k-points, 2 steps): 14 s on 4 vCPUs (Intel Xeon).", "r²SCAN DFPT electron–phonon coupling with its ground state, Boltzmann resistivity and Eliashberg equations, 2 runs (6 atoms, 432 k-points, 16-point q-mesh, 8,192-point fine k- and q-mesh): 9.5 to 27 min each on 60 vCPUs (Intel Xeon).", "r²SCAN DFPT electron–phonon coupling with its ground state, Boltzmann resistivity and Eliashberg equations, completed despite an imaginary phonon, 2 runs (6 atoms, 36-point q-mesh, 7,776-point fine k- and q-mesh): 51 min (288 k-points) and 53 min (972 k-points) on 60 vCPUs (Intel Xeon).", "Together these used 141 vCPU-hours."]}}